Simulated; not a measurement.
{"formula": "In2Se3", "space_group": "Cc", "property": "surface energy and band edges", "of": {"face": "(1 1 0)", "terminations": ["Se, with Se at 0.89 Å and In at 1.31 Å beneath it as cut", "Se, with In at 0.71 Å beneath it as cut"]}, "method": {"name": "r²SCAN+rVV10 on a slab, with HSE06 for the band edges that are marked so", "program": "dft", "known_error": "We haven't tested such a face's values against measurement."}, "notes": ["The surface stress is rough: in our test on one face of a metal, it went from 0.8 to 1.9 N/m with the mesh and the thickness.", "The cut breaks 4.0 In–Se (2.53 to 2.63 Å) bonds per nm², for the two new faces together.", "The slab's two sides differ, so its energy and stress are their means, and any pair of numbers is in the order of the terminations.", "The slab is bare and stoichiometric. A learned potential (PET-OMat) chose its cut and starting positions, from which r²SCAN+rVV10 relaxed it, with its middle held. A reconstruction may have been missed."], "caution": "Some of these results are doubtful; see the notes after them.", "values": {"mean_surface_energy_J_per_m2": 0.55, "ionisation_energy_eV": null, "electron_affinity_eV": null, "mean_tensile_surface_stress_averaged_over_directions_N_per_m": 0.2, "outer_atoms_move_out_from_slab_middle_A": [{"Se": -0.02}, {"Se": 0.18}]}, "structure": {"cell": {"a": 7.093, "b": 12.275, "c": 7.077, "beta": 109.23}, "sites": [["In", "4a", 0, 0.0847, 0], ["In", "4a", 0.0281, 0.2558, 0.5036], ["Se", "4a", 0.1249, 0.4243, 0.3517], ["Se", "4a", 0.138, 0.2669, 0.8956], ["Se", "4a", 0.1781, 0.0801, 0.3912]], "relaxed_in": "r²SCAN+rVV10", "starting_structure": "a calculated one from the Alexandria database", "slab": {"atoms": 40, "thickness_A": 23.5, "surface_cell": {"a": 7.08, "b": 7.09, "gamma": 99.5}}}, "ground_state": {"method": "r²SCAN+rVV10", "program": "dft", "energy_above_hull_meV_per_atom": 9, "magnetic_order": "none"}, "notes_on_the_results": {"notes": ["Once relaxed, the slab seems to have an electric field inside, which tilts its levels from one face to the other. So its levels are unreliable, and aren't given as values.", "Relaxing forms new In–Se bonds of 2.62 Å in place of severed ones.", "It moves Se atoms by up to 2.4 Å, so the values are of a face that has rearranged, and may no longer end as it was cut.", "The slab has no gap, because its faces have states of their own or charge passes between them. Moments or a larger reconstruction could open a gap and lower the energy.", "The remaining notes are on the crystal's structure and ground state.", "The crystal lies 9 meV per atom above another structure of this formula, one built by analogy with a form of In₂S₃, in space group I4_1/amd.", "At its size, the gap in r²SCAN+rVV10 is typically 20 to 40% too narrow, by our tests, and can be under half the real one."]}, "run_times": {"this_property": ["The learned potential PET-OMat, first guess at the structure, which DFT may not use (10 atoms): 8 s on 4 vCPUs (Intel Xeon).", "The learned potential PET-OMat, screening and relaxations of candidate slabs, 4 runs (at most 128 atoms): from 50 s (1 face) to 5.5 min (14 faces) on 16 vCPUs, summing to 8.8 min.", "r²SCAN+rVV10 relaxation in a fixed cell, 8 runs (cell with vacuum): from 24 s (30 atoms, 9 k-points, 5 steps) to 2.7 min (40 atoms, 36 k-points, 6 steps) on 16 vCPUs (AMD EPYC), summing to 8.0 min.", "r²SCAN+rVV10 single point, 26 runs: from 8 s (20 atoms, 24 k-points) to 4.6 min (60 atoms, 40 k-points, cell with vacuum) on 16 vCPUs, summing to 34 min.", "r²SCAN+rVV10 single point, 6 runs: from 13 s (10 atoms, 36 k-points) to 28 s (30 atoms, 4 k-points, cell with vacuum) on 4 vCPUs (AMD EPYC), summing to 1.9 min.", "r²SCAN+rVV10 single point with band energies, 2 runs (40 atoms, 9 k-points, bands at 20 k-points, cell with vacuum): 55 s each on 16 vCPUs (AMD EPYC).", "r²SCAN+rVV10 single point with band energies, 2 runs (10 atoms, bands at 1 k-point): 9 s (3×3×3 k-mesh) and 14 s (4×4×4 k-mesh) on 4 vCPUs (AMD EPYC).", "HSE06 single point (10 atoms, 4×4×4 k-mesh): 27 s on 16 vCPUs (AMD EPYC).", "HSE06 single point, 3 runs (30 atoms, cell with vacuum): from 47 s (4 k-points) to 2.6 min (9 k-points) on 16 vCPUs (AMD EPYC), summing to 4.2 min.", "Together these used 15 vCPU-hours.", "These runs were for 8 cuts of its faces together."]}}